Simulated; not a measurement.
{"formula": "Ag2GeS3", "space_group": "Cmc2_1", "property": "band gap", "method": {"name": "HSE06, without phonons or spin–orbit coupling, but for the values that name the coupling", "program": "dft", "known_error": "In our tests on 80 compounds of Cu or Ag, HSE06 missed the measured gap by 0.35 eV on average, and was usually too narrow."}, "notes": ["HSE06's band edges were sought on its k-mesh, at points where the ground state's bands lie at or near their edges, and where its own levels pointed to a narrower gap. So a place that symmetry doesn't fix is usually taken from those bands, and is only rough.", "Coordinates of k are in the reciprocal axes of the conventional cell."], "structure": {"cell": {"a": 11.823, "b": 7.039, "c": 6.45}, "sites": [["Ag", "8b", 0.1553, 0.1472, 0], ["Ge", "4a", 0, 0.3411, 0.4718], ["S", "4a", 0, 0.3587, 0.8354], ["S", "8b", 0.1563, 0.196, 0.389]], "relaxed_in": "r²SCAN", "starting_structure": "a calculated one from the Materials Project"}, "values": {"band_gap_eV": 1.64, "gap_type": "indirect", "valence_top_at": "near k = (1, 0.22, 0)", "conduction_bottom_at": "Γ", "least_direct_gap_eV": 1.8, "least_direct_gap_at": "Γ", "band_gap_with_spin_orbit_eV": 1.62}, "measured": ["The measured optical gap is 2.04 eV, extrapolated as for an indirect gap, at an unstated temperature, by diffuse reflectance, on a polycrystalline sample, taken here to be of the form with space group Cmc2_1 (Skaggs et al., Chemistry of Materials, 2022).", "A measured optical gap includes the effect of vibrations, which usually narrow it, by as much as 1 eV in the widest gaps. The exciton's binding lowers it too, and only some calculations include that. It can lie above a calculated one where the gap is indirect or forbidden, or where it is read from a Tauc plot, which depends on the kind of transition that is assumed.", "Measured: band gap 1.98 eV (optical absorption edge).", "Measured: smallest direct gap 2.13 eV (powder, UV-vis diffuse reflectance)."], "ground_state": {"method": "r²SCAN", "program": "dft", "energy_above_hull_meV_per_atom": 0, "band_gap_eV": 0.94, "magnetic_order": "none"}, "notes_on_the_results": {"notes": ["The gap with spin–orbit coupling is HSE06's, less the 0.02 eV that the coupling takes from the gap in r²SCAN on this structure."]}, "run_times": {"this_property": ["HSE06 single point with band energies (12 atoms, 64 k-points, bands at 1 k-point): 93 s on 16 vCPUs (AMD EPYC).", "r²SCAN+SOC single point with band energies (12 atoms, 72 k-points, with a search for the band edges): 2.6 min on 16 vCPUs (AMD EPYC).", "Together these used 66 vCPU-minutes.", "Of these, the runs added for a study of the band edges with spin–orbit coupling used 41 vCPU-minutes."]}}